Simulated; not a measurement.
{"formula": "Ca4Cu2Zn3", "space_group": "C2/m", "property": "electric field gradients and quadrupole couplings", "method": {"name": "r²SCAN", "program": "dft", "known_error": "In our tests on 74 crystals, 83 quadrupole couplings of various elements lay typically 10% from the measured ones, and within 25% four times in five, though small ones can be far off."}, "notes": ["The gradients are for atoms at rest. Vzz is the tensor's principal value of largest size. A coupling is the size of eQVzz/h, for the isotope's tabulated quadrupole moment Q (Stone, IAEA, INDC(NDS)-0833, 2021). A site's number counts its element's sites in the structure's order."], "caution": "Some of these results are doubtful; see the notes after them.", "structure": {"cell": {"a": 15.925, "b": 3.904, "c": 7.172, "beta": 109.26}, "sites": [["Ca", "4i", 0.2338, 0, 0.1974], ["Ca", "4i", 0.4253, 0, 0.6239], ["Cu", "4i", 0.4081, 0, 0.0418], ["Zn", "2a", 0, 0, 0], ["Zn", "4i", 0.0975, 0, 0.7465]], "relaxed_in": "r²SCAN", "starting_structure": "a calculated one from the Alexandria database"}, "values": {"sites": {"Ca1": {"Vzz_1e21_V_per_m2": 2.05, "asymmetry": 0.11, "isotope": "43Ca", "quadrupole_coupling_size_MHz": 2.02, "highest_NQR_line_MHz": 0.432}, "Ca2": {"Vzz_1e21_V_per_m2": 1.58, "asymmetry": 0.84, "isotope": "43Ca", "quadrupole_coupling_size_MHz": 1.56, "highest_NQR_line_MHz": 0.309}, "Cu": {"Vzz_1e21_V_per_m2": 3.11, "asymmetry": 0.15, "Vzz_axis": "at 70° to its shortest bond (to Zn)", "isotope": "63Cu", "quadrupole_coupling_size_MHz": 16.5, "highest_NQR_line_MHz": 8.3}, "Zn1": {"Vzz_1e21_V_per_m2": 4.83, "asymmetry": 0.11, "isotope": "67Zn", "quadrupole_coupling_size_MHz": 14.3, "highest_NQR_line_MHz": 4.27}, "Zn2": {"Vzz_1e21_V_per_m2": 2.57, "asymmetry": 0.02, "isotope": "67Zn", "quadrupole_coupling_size_MHz": 7.59, "highest_NQR_line_MHz": 2.28}}}, "ground_state": {"method": "r²SCAN", "program": "dft", "energy_above_hull_meV_per_atom": 43, "magnetic_order": "none"}, "notes_on_the_results": {"notes": ["By Löwdin's projections, Cu's d orbitals hold 9.79 electrons, and dxy + dx²−y² − (dxz + dyz)/2 − dz² is −0.01, with z along the axis of Vzz. These counts move charge from anions to cations, so they compare only between sites with like neighbours, and to about 0.03 electron. A positive imbalance makes Vzz more positive, but uneven p orbitals, which aren't counted, often outweigh it.", "At Ca1, Ca2, Zn1 and Zn2, a coarser mesh of k-points may change the gradient by up to a quarter, or by 0.04 × 10²¹ V/m² where it is small.", "Where the asymmetry is near 1, Vzz's sign and axis say little."]}, "run_times": {"this_property": ["r²SCAN single point with electric field gradients, 2 runs (9 atoms): 23 s (972 k-points) and 45 s (2,160 k-points) on 16 vCPUs (AMD EPYC).", "r²SCAN single point (9 atoms, 450 k-points): 18 s on 16 vCPUs (AMD EPYC).", "Together these used 23 vCPU-minutes."]}}